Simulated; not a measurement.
{"formula": "Mg2(O2)F5", "space_group": "Cmmm", "property": "relaxed structure and formation energy", "method": {"name": "r²SCAN", "program": "dft", "known_error": "On oxides and halides in our tests, it missed measured formation enthalpies by 0.07 eV per atom and volumes by 1% on average. Its competing phases and elements may have used any of our builds. Put on one zero, their energies agreed within 0.13 meV per atom in nine of ten, but about one magnetic run in fifty ended in another state."}, "notes": ["The hull is built from a list of measured and predicted phases of these elements, in the same method. Most of those were relaxed by a learned potential and then loosely by DFT, which in a few left the potential's cell as it was.", "A label such as F1 counts that element's sites, in the structure's order.", "The formation energy is relative to hcp Mg, O₂ molecules and F₂ molecules.", "Our list of phases has no other structure of this formula, so none was compared.", "r²SCAN can choose the wrong magnetic order, or give one to a crystal that really has none."], "caution": "Some of these results are doubtful; see the notes after them.", "values": {"formation_energy_eV_per_atom": -2.527, "energy_above_hull_meV_per_atom": 50, "cohesive_energy_eV_per_atom": 4.03, "band_gap_eV": 0.98, "gap_is_direct": false, "least_direct_gap_eV": 1.02, "density_g_per_cm3": 2.95, "volume_Å3_per_atom": 10.97, "magnetic_order": "ferromagnetic", "kind_of_order_is_decided_in_this_method": false, "net_moment_μB_per_formula_unit": 1.0, "dimensions_of_bonding": 3, "is_polar": false, "nearest_neighbours_Å": {"O–O": 1.14, "Mg–F": 1.94}, "neighbours": {"Mg": "6 F at 1.94 to 2.04 Å [MgF₆ octahedron, angles 79 to 101°]", "O": "1 O at 1.14 Å", "F1": "2 Mg at 1.94 Å (180° apart)", "F2": "3 Mg (2 at 1.99 and 1 at 2.04 Å)", "F3": "2 Mg at 2.01 Å (174° apart)"}, "shortest_distances_of_other_pairs_Å": {"Mg–Mg": 3.11}, "lowest_mixture_of_other_formulas": [{"formula": "MgF2", "space_group": "P4_2/mnm", "share_of_atoms": 0.667, "formation_energy_eV_per_atom": -3.835, "structure_is_from": "the Materials Project"}, {"formula": "OF", "space_group": "C2", "share_of_atoms": 0.222, "formation_energy_eV_per_atom": -0.075, "structure_is_from": "Alexandria"}, {"formula": "O2", "space_group": "C2/m", "share_of_atoms": 0.111, "formation_energy_eV_per_atom": -0.028, "structure_is_from": "the Materials Project"}], "energy_above_that_mixture_meV_per_atom": 50}, "structure": {"cell": {"a": 3.917, "b": 12.561, "c": 4.015}, "sites": [["Mg", "4i", 0, 0.1541, 0], ["O", "4j", 0, 0.4545, 0.5], ["F", "2a", 0, 0, 0], ["F", "4i", 0, 0.3164, 0], ["F", "4j", 0, 0.145, 0.5]], "relaxed_in": "r²SCAN", "before_relaxation": {"source": "a calculated one from the Alexandria database", "space_group": "C2/m", "cell": {"a": 12.76, "b": 3.964, "c": 4.103, "beta": 90.62}, "sites": [["Mg", "4i", 0.153, 0, 0.9989], ["O", "4i", 0.4543, 0, 0.5201], ["F", "2a", 0, 0, 0], ["F", "4i", 0.1445, 0, 0.4993], ["F", "4i", 0.3155, 0, 0.0042]]}}, "notes_on_the_results": {"notes": ["DFT reaches this structure both by itself and after a learned potential has taken the relaxation's first steps. No distortion of lower symmetry was looked for, except any that an order of spins or orbitals brings, so the crystal may be unstable against one.", "The crystal's relaxation began in space group C2/m with 9 atoms in the primitive cell, and ended within 0.03 Å of the higher symmetry of space group Cmmm.", "Through its 6 F, Mg shares edges with 2 Mg, and corners with 5 Mg (Mg–F–Mg 159 to 180°). That count leaves out O.", "The magnetic order is undecided, since the lowest states are too close to rank with confidence.", "The band gap is indirect, from the zone-boundary point k = (0, 0, 0.5) to a point near k = (0.4, 1, 0). Both edges of the gap belong to the majority spin. The least direct gap within one spin lies at the zone-boundary point k = (0.5, 0.5, 0.5). Here k is in the reciprocal axes of the conventional cell.", "Where a spin is spread over several atoms, as here, the gap in r²SCAN was typically about half of HSE06's in our tests."]}, "run_times": {"relaxation_and_ground_state": ["The learned potential PET-MAD, first guess at the structure, which DFT may not use (9 atoms): 23 s on 4 vCPUs (AMD EPYC).", "r²SCAN single point, 6 runs (9 atoms): from 7 s (200 k-points, light settings) to 10 s (200 k-points, spin-polarised, light settings) on 4 vCPUs (AMD EPYC), summing to 53 s.", "r²SCAN single point, 5 runs (18 atoms, spin-polarised, light settings): from 5 s (100 k-points) to 7 s (96 k-points) on 16 vCPUs (AMD EPYC), summing to 33 s.", "r²SCAN relaxation, 7 runs (spin-polarised): from 6 s (9 atoms, 200 k-points, 2 steps) to 14 s (9 atoms, 192 k-points, 9 steps) on 16 vCPUs (AMD EPYC), summing to 72 s.", "r²SCAN single point with band energies, 2 runs (9 atoms, 400 k-points, spin-polarised): 9 s (bands at 81 k-points) and 11 s (bands at 360 k-points) on 16 vCPUs (AMD EPYC).", "Together these used 38 vCPU-minutes."]}}